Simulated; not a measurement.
{"formula": "CsTl(SeO4)2", "space_group": "R-3", "property": "spin–orbit splittings at the band edges", "method": {"name": "r²SCAN with spin–orbit coupling", "program": "dft", "known_error": "In our tests on 11 semiconductors with no atom heavier than tellurium, r²SCAN's split-off energies were typically 5% under the measured ones (in Carrier and Wei, arXiv:cond-mat/0403409), while its gaps are usually too narrow, and its spin splittings have had only one test against measurement (Sakano et al., arXiv:1205.3005)."}, "notes": ["The bands, and so the gap, were made self-consistent with spin–orbit coupling, with no atom moved.", "The crystal has an inversion, which with time reversal keeps every level twofold, so no band's spins are split.", "Coordinates of k are in the reciprocal axes of the conventional cell.", "The remaining notes are on the crystal's structure and ground state.", "The gap in r²SCAN is typically 20 to 30% too narrow, by our tests."], "structure": {"cell": {"a": 5.179, "c": 27.374}, "sites": [["Cs", "3a", 0, 0, 0], ["Tl", "3b", 0, 0, 0.5], ["Se", "6c", 0, 0, 0.2357], ["O", "6c", 0, 0, 0.2949], ["O", "18f", 0.0016, 0.3037, 0.2157]], "relaxed_in": "r²SCAN", "starting_structure": "a calculated one from the Alexandria database"}, "values": {"r²SCAN_gap_without_the_coupling_eV": 2.73, "r²SCAN_gap_with_the_coupling_eV": 2.73, "valence_top_at": "zone-boundary point k = (0, 0, 1.5)", "conduction_bottom_at": "Γ", "valence_spin_splitting_meV": 0, "valence_spin_splitting_coefficient_α_eV_Å": 0, "conduction_spin_splitting_meV": 0, "conduction_spin_splitting_coefficient_α_eV_Å": 0}, "ground_state": {"method": "r²SCAN", "program": "dft", "energy_above_hull_meV_per_atom": 0, "magnetic_order": "none"}, "notes_on_the_results": {"notes": ["Without the coupling, neither edge is a threefold level that lies clear of the other bands, so no split-off energy is given."]}, "run_times": {"this_property": ["r²SCAN+SOC single point with band energies (12 atoms, 49 k-points, with a search for the band edges over many further k-points): 10 s on 16 vCPUs (AMD EPYC)."]}}